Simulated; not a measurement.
{"formula": "Ta4C2N", "space_group": "R-3m", "property": "orbital make-up of the electronic states", "method": {"name": "r²SCAN, with Löwdin's projections of the states", "program": "our DFT code", "known_error": "In our tests on 61 crystals, our DFT code and VASP agreed within 0.05 eV on a centre and 1 point on a share nine times in ten, but another choice of orbitals often changes a share by 10 to 60% of itself, and typically moves a centre by 0.1 eV, or by 0.3 for an early metal's d and 0.7 for a metal's p."}, "notes": ["Our DFT code projects the states on free atoms' orbitals, made orthogonal by Löwdin's method, and our own script averages over energy, so counts and shares are approximate.", "A shell's centre is the mean energy of the middle 80% of its filled states, over all its element's atoms, and its marks are the means around their 10% and 90% points. Its count includes its share of the bonds, so a formally empty shell has one too.", "What a shell has below the lowest energy that is counted, as in the 2s bands of N, O and F, is left out, so its count can be short.", "Energies are from the Fermi level, and states are counted down to −12 eV. A shell may have gaps between its marks, so its centre is a mean and needn't be a level. Weight in a distant band can pull a mark far out, and the centre too.", "Densities of states are of both spins, and are converged to about 5%, except beside narrow peaks and in dips. Those at the Fermi level are averaged over about 0.1 eV, so beside a steep edge they take in its tail.", "The rest of the states lies in shells that aren't named, such as most elements' outer s, or in no orbital, as between the atoms. Most metals' empty p shells aren't projected on, so their neighbours' counts and shares take in part of that weight.", "These states are calculated without spin–orbit coupling, which would split Ta 5d."], "structure": {"cell": {"a": 3.136, "c": 30.107}, "sites": [["Ta", "6c", 0, 0, 0.125], ["Ta", "6c", 0, 0, 0.2878], ["C", "6c", 0, 0, 0.4193], ["N", "3a", 0, 0, 0]], "relaxed_in": "r²SCAN", "starting_structure": "a calculated one from the Alexandria database"}, "values": {"filled_shells": {"Ta 5d": {"electrons_per_atom": 3.5, "centre_eV": -3.84, "lower_mark_eV": -7.1, "upper_mark_eV": -0.8}, "C 2p": {"electrons_per_atom": 3.3, "centre_eV": -5.52, "lower_mark_eV": -7.4, "upper_mark_eV": -3.4}, "N 2p": {"electrons_per_atom": 4.2, "centre_eV": -6.27, "lower_mark_eV": -8.2, "upper_mark_eV": -3.2}}, "states_at_the_fermi_level_per_eV_per_atom": 0.29, "mean_states_per_eV_per_atom_in_ranges_from_the_fermi_level": {"−1.5 to 0 eV": 0.31, "−0.3 to 0 eV": 0.29, "0 to 0.3 eV": 0.31, "0 to 1.5 eV": 0.44}, "shares_at_the_fermi_level_percent": {"Ta 5d": 83, "C 2p": 7, "N 2p": 6, "the rest": 4}, "states_at_the_fermi_level_per_eV_per_atom_of_its_element": {"Ta 5d": 0.41, "C 2p": 0.067, "N 2p": 0.12}}, "ground_state": {"method": "r²SCAN", "program": "our DFT code", "energy_above_hull_meV_per_atom": 79, "magnetic_order": "none"}, "notes_on_the_results": {"notes": ["Within 1.5 eV of the Fermi level the density of states, per eV and atom and averaged over about 0.1 eV, is highest (0.63) at +1.25 eV. Within 1.5 eV of the Fermi level it is lowest (0.13) at the lower end of that range."]}, "run_times": {"this_property": ["Our DFT code, r²SCAN single point with density of states (7 atoms, 13×13×13 k-mesh, 24×24×24 k-mesh for the density of states): 30 s on 16 vCPUs (AMD EPYC)."]}}